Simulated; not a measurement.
{"formula": "MgRu2Ge", "space_group": "Cmcm", "property": "orbital make-up of the electronic states", "method": {"name": "r²SCAN, with Löwdin's projections of the states", "program": "our DFT code", "known_error": "In our tests on 61 crystals, our DFT code and VASP agreed within 0.05 eV on a centre and 1 point on a share nine times in ten, but another choice of orbitals often changes a share by 10 to 60% of itself, and typically moves a centre by 0.1 eV, or by 0.3 for an early metal's d and 0.7 for a metal's p."}, "notes": ["Our DFT code projects the states on free atoms' orbitals, made orthogonal by Löwdin's method, and our own script averages over energy, so counts and shares are approximate.", "A shell's centre is the mean energy of the middle 80% of its filled states, over all its element's atoms, and its marks are the means around their 10% and 90% points. Its count includes its share of the bonds, so a formally empty shell has one too.", "Energies are from the Fermi level, and states are counted down to −12 eV, or −17 for Ge 4s and Ge 4p. A shell may have gaps between its marks, so its centre is a mean and needn't be a level. Weight in a distant band can pull a mark far out, and the centre too.", "Densities of states are of both spins, and are converged to about 5%, except beside narrow peaks and in dips. Those at the Fermi level are averaged over about 0.1 eV, so beside a steep edge they take in its tail.", "The rest of the states lies in shells that aren't named, such as most elements' outer s, or in no orbital, as between the atoms. Most metals' empty p shells aren't projected on, so their neighbours' counts and shares take in part of that weight."], "values": {"filled_shells": {"Ru 4d": {"electrons_per_atom": 7.6, "centre_eV": -2.21, "lower_mark_eV": -4.6, "upper_mark_eV": -0.6}, "Ge 4s": {"electrons_per_atom": 1.4, "centre_eV": -9.47, "lower_mark_eV": -11.0, "upper_mark_eV": -4.2}, "Ge 4p": {"electrons_per_atom": 2.8, "centre_eV": -4.16, "lower_mark_eV": -6.3, "upper_mark_eV": -1.7}}, "states_at_the_fermi_level_per_eV_per_atom": 0.49, "mean_states_per_eV_per_atom_in_ranges_from_the_fermi_level": {"−1.5 to 0 eV": 0.99, "−0.3 to 0 eV": 0.59, "0 to 0.3 eV": 0.47, "0 to 1.5 eV": 0.52}, "shares_at_the_fermi_level_percent": {"Ru 4d": 79, "Ge 4p": 7, "Ge 4s": 3, "the rest": 12}, "states_at_the_fermi_level_per_eV_per_atom_of_its_element": {"Ru 4d": 0.78, "Ge 4s": 0.055, "Ge 4p": 0.13}}, "structure": {"cell": {"a": 3.011, "b": 10.665, "c": 7.353}, "sites": [["Mg", "4c", 0, 0.0258, 0.25], ["Ru", "8f", 0, 0.3644, 0.0225], ["Ge", "4c", 0, 0.7648, 0.25]], "relaxed_in": "r²SCAN", "starting_structure": "a calculated one from the Alexandria database"}, "ground_state": {"method": "r²SCAN", "program": "our DFT code", "energy_above_hull_meV_per_atom": 111, "magnetic_order": "none"}, "notes_on_the_results": {"notes": ["Within 1.5 eV of the Fermi level the density of states, per eV and atom and averaged over about 0.1 eV, is highest (1.43) at −1.10 eV. Within 1.5 eV of the Fermi level it is lowest (0.34) at the upper end of that range."]}, "run_times": {"this_property": ["Our DFT code, r²SCAN single point with density of states (8 atoms, 720 k-points, 4,761-point k-mesh for the density of states): 46 s on 16 vCPUs (Intel Xeon)."]}}